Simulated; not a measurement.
{"formula": "Sc3PdC", "space_group": "Imma", "property": "magnetic moments under pressure", "method": {"name": "r²SCAN, from cells of slightly less and more volume with the shape and atoms relaxed, at 0 K", "program": "dft", "known_error": "In our tests of r²SCAN on three strongly magnetic metals, the net moment's fall with pressure was within 12% of the measured one in two of them, but three times too small in YFe₂, and in 29 crystals whose d ln m/d ln V was 1 or more, another meta-GGA found no magnetic order in half, and typically differed by a factor of two in the rest."}, "caution": "Some of these results are doubtful; see the notes after them.", "structure": {"cell": {"a": 6.356, "b": 8.818, "c": 6.278}, "sites": [["Sc", "4e", 0, 0.25, 0.0863], ["Sc", "8g", 0.25, 0.5446, 0.25], ["Pd", "4e", 0, 0.25, 0.5086], ["C", "4a", 0, 0, 0]], "relaxed_in": "r²SCAN", "starting_structure": "a calculated one from the Alexandria database"}, "values": {"log_moment_slope_with_log_volume": null, "hydrostatic_bulk_modulus_GPa": 112}, "ground_state": {"method": "r²SCAN", "program": "dft", "energy_above_hull_meV_per_atom": 27, "magnetic_order": "ferromagnetic", "kind_of_order_is_decided_in_this_method": false}, "notes_on_the_results": {"notes": ["With 2% less and more volume (steps of 0.02 in ln V), and the shape and atoms relaxed, in the same magnetic order, the pressure changes by +2.33 and −2.16 GPa, which is a bulk modulus of 112 GPa. Each 1% of volume changes a by 0.34%, b by 0.38% and c by 0.29%.", "The integral of the spin density's size, which is 0.07 μB per atom, changes by −8.43% when squeezed and by +4.28% when stretched. Those make no single slope, as where the spin state changes. The squeezed side alone gives a d ln m/d ln V of 4.21 and the stretched side 2.14, and neither counts as a result.", "Its elastic constants didn't settle whether the structure is mechanically stable, and these results are for it with its symmetry kept.", "The remaining notes are on the crystal's structure and ground state.", "The magnetic order is undecided, since a rougher run with opposed spins, which are slight within the atomic spheres, ended near or below parallel spins and wasn't followed up. DFT often gives a metal weak moments that the real one lacks, so this one's may not be real."]}, "run_times": {"this_property": ["r²SCAN relaxation in a fixed cell, 6 runs (10 atoms, 8×8×8 k-mesh, spin-polarised): from 31 s (3 steps) to 97 s (4 steps) on 16 vCPUs, summing to 6.5 min."]}}